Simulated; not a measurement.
{"formula": "AgFeO2", "space_group": "P6_3/mmc", "property": "magnetic ordering temperature, exchange couplings and magnons", "method": {"name": "r²SCAN+U (U = 2.5 eV on Fe) fit to collinear orders' energies, with a classical Monte Carlo", "program": "The DFT code and UppASD 6.0.2", "known_error": "On oxides and fluorides with a U it was mostly too low, and came within a quarter of the measured ordering temperature for 7 of 9 in our first test but only 1 of 11 in a second, where it gave 0.1 to 2 times the measured one, and it was far too high for a ferromagnetic iodide."}, "notes": ["These values belong to the calculated collinear order, which may well not be the real one, and another order would have others.", "The couplings are from the energies of collinear orders, with the relaxed crystal held. 13 runs were made, in cells of up to 32 atoms. The k-meshes have 24 to 128 points. The order's distortion, which is averaged out of the structure, is left out of these runs too. It lowers the calculated order, so the model can understate that order's stability and its ordering temperature.", "The Curie–Weiss temperature is much rougher than an ordering temperature, and can have the wrong sign where couplings compete.", "With the same couplings, quantum spins S would have mean-field and Curie–Weiss temperatures (S + 1)/S times as large as these classical ones.", "With a U the couplings and magnons may still be too strong. Classical spins order too low, which can hide that in the temperature.", "The remaining notes are on the crystal's structure and ground state.", "In our tests on oxides, the gap in r²SCAN with a U missed measured ones by 0.5 eV on average, and was about as often too wide as too narrow.", "r²SCAN+U can choose the wrong magnetic order, or give one to a crystal that really has none."], "caution": "Some of these results are doubtful; see the notes after them.", "values": {"neel_temperature_K": null}, "structure": {"cell": {"a": 3.043, "c": 12.448}, "sites": [["Ag", "2c", "1/3", "2/3", 0.25], ["Fe", "2a", 0, 0, 0], ["O", "4f", "1/3", "2/3", 0.0823]], "relaxed_in": "r²SCAN+U (U = 2.5 eV on Fe)", "starting_structure": "a calculated one from the Materials Project"}, "measured": ["The measured magnetic order is antiferromagnetic, in a spiral with cycloid and proper screw components, at 5.5 K, by neutron diffraction, on a powder (Terada et al., arXiv:1903.01307, 2019).", "The measured Néel temperature is 18 K, by neutron diffraction, on a powder (Terada et al., arXiv:1903.01307, 2019).", "The measured Weiss temperature is −122 K, from the magnetic susceptibility, on a powder (Terada et al., arXiv:1903.01307, 2019).", "A real order can be non-collinear, or repeat over a longer distance than any of the few arrangements that are calculated.", "A measured Weiss temperature is the intercept of a fit, and depends on the range that is fitted and on the crystal field as well as on the exchange."], "ground_state": {"method": "r²SCAN+U", "program": "dft", "energy_above_hull_meV_per_atom": 0, "magnetic_order": "antiferromagnetic"}, "notes_on_the_results": {"notes": ["The fit is too poor for any of the figures below to be given as a value. Such a misfit comes from couplings of more than two spins, from orbitals that are filled differently in different orders, or from longer couplings than could be fitted.", "They are fitted to E = −Σ J e·e over pairs of unit vectors, so a positive J favours parallel spins. There are 5 couplings, out to 6.9 Å, which take in those of longer bonds. Of the couplings, 1 is too small to tell from none, and taken as none. The fit misses the energies by 0.99 meV per spin, where those energies span 14 meV per spin. The spins are Fe 5.0 μB, by the orders' net moments.", "The chief couplings in meV, each with the first atom's number of such neighbours and how their spins lie: Fe–Fe +0.91 (6 at 3.04 Å, 33% opposed), −0.97 (6 at 5.27 Å, 67% opposed), −1.99 (6 at 6.09 Å, 67% opposed), −1.56 (2 at 6.22 Å, opposed).", "All of one atom's couplings add up to: Fe +10.9 meV. In such a sum each counts as positive where it favours this order. In the model, parallel spins lie 13 meV per spin above this order, with the structure held.", "Cooled in UppASD, the model ends in a spiral or canted state, 0.66 meV per spin below this order. That gain is 10.8% of the cooled state's energy. In that state the Fe–Fe pairs at 6.09 Å that are parallel in this order have a mean cosine of −0.35, and the Fe–Fe pairs at 6.09 Å that are opposed in this order have a mean cosine of −0.55. The gain is under twice what the fit misses its own energies by, so it doesn't show which state is really lower.", "In a classical Monte Carlo (UppASD) the cooled state orders at 27 K, against 46 K in mean field. That state isn't the collinear order that was calculated. The Curie–Weiss temperature is −60 K.", "The remaining notes are on the crystal's structure and ground state.", "In its magnetic order, a distortion strains the crystal by up to 0.2%, which is averaged out in the structure that is given."]}, "run_times": {"this_property": ["r²SCAN+U single point, 13 runs (spin-polarised): from 6 s (8 atoms, 128 k-points) to 40 s (32 atoms, 24 k-points) on 4 vCPUs (AMD EPYC), summing to 5.0 min.", "UppASD, classical Heisenberg Monte Carlo temperature scan with the model's ground state (8 spins and 80 couplings per cell, supercells of some thousands of spins): 36 s on 16 vCPUs (Intel Xeon).", "Together these used 30 vCPU-minutes."]}}